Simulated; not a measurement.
{"formula": "GeS", "space_group": "Pnma", "property": "point defect", "of": {"defect": "F on S's site"}, "method": {"name": "HSE06 supercell at one k-point, with the atoms held where r²SCAN+rVV10 left them after a search in PBEsol, and corrected for its size", "program": "VASP 6.6.1, with our DFT code for the band gap and the permittivities, and pydefect 0.10.1 for the correction", "known_error": "Twenty donors' levels were 0.13 eV from measured ones on average, but the eight deeper than 0.1 eV were 0.3 off and the worst 1.2."}, "notes": ["Charges from +1 to −1 were calculated, in a supercell of 48 atoms whose images lie 9.6 Å apart. There, at one mean-value k-point, away from Γ, VASP relaxed nine defect structures with PBEsol, and then, with r²SCAN+rVV10, the best at each charge that the defect held. A relaxation stops, often at its first step in the second functional, once it is predicted to gain under 4 meV more in the first or 8 meV in the second, and that gain is counted. One that runs out of steps may have up to 50 meV left. The size correction (after Kumagai and Oba) uses a static permittivity of 16 to 20 by axis.", "Only the nearest neighbours are listed, so longer bonds may be left out.", "The remaining notes are on the crystal's structure and ground state.", "The gap in r²SCAN+rVV10 is typically 20 to 30% too narrow, by our tests."], "structure": {"cell": {"a": 10.573, "b": 3.605, "c": 4.424}, "sites": [["Ge", "4c", 0.1244, 0.25, 0.1302], ["S", "4c", 0.3476, 0.25, 0.9902]], "relaxed_in": "r²SCAN+rVV10", "starting_structure": "a measured one from the Crystallography Open Database"}, "values": {"host_band_gap_eV": 1.69, "stable_charges": [1, -1], "transition_levels": [{"charges": "+1/-1", "above_valence_band_eV": 1.14, "below_conduction_band_eV": 0.55}]}, "ground_state": {"method": "r²SCAN+rVV10", "program": "our DFT code", "energy_above_hull_meV_per_atom": 20, "magnetic_order": "none"}, "notes_on_the_results": {"notes": ["VASP then ran HSE06 on three of the defect's structures and on the perfect cell, with the atoms held. Those are the states that were stable in r²SCAN or might become so, and the hybrid hasn't tested any other charge. The valence-band top is the perfect cell's highest level, moved by r²SCAN's step from its k-point to the true top, and the gap of 1.7 eV is HSE06's by our DFT code.", "As the Fermi level rises through the gap, the defect's charge goes from +1 to −1. (+1/−1) lies 1.14 eV above the valence-band top and 0.55 eV below the conduction-band bottom. It takes more than one electron at once (negative U), and there the charge 0 lies 0.19 eV higher.", "Counting from the valence-band top, the study from r²SCAN+rVV10's energies, in the same gap, has (+1/−1) at 1.05 eV.", "At a charge of +1, it has 2 Ge at 2.04 to 2.11 Å, where S had 3 Ge at 2.43 Å, and lies 0.5 Å off the site, and one Ge atom has moved 0.7 Å away from the defect's site. At a charge of −1, it has 1 Ge at 1.89 Å, where S had 3 Ge at 2.43 Å, and lies 0.9 Å off the site, and 2 Ge atoms have moved 0.8 to 1.0 Å off their sites."]}, "run_times": {"this_property": ["Our DFT code, r²SCAN single point, 2 runs (8 atoms): 4 s (60 k-points) and 7 s (240 k-points) on 4 vCPUs (AMD EPYC).", "Our DFT code, r²SCAN single point with band energies, 3 runs (8 atoms): from 4 s (60 k-points, bands at 14 k-points) to 10 s (60 k-points, bands at 100 k-points) on 4 vCPUs (AMD EPYC), summing to 21 s.", "Our DFT code, HSE06 single point with band energies (8 atoms, 96 k-points, bands at 3 k-points): 56 s on 16 vCPUs (AMD EPYC).", "Our DFT code, r²SCAN DFPT Γ-point phonons, permittivity and Born charges with their ground state (8 atoms, 120 k-points, 576-point k-mesh for the density and further k-points of its own for the field's response): 55 s on 16 vCPUs (AMD EPYC).", "pydefect, finite-size charge corrections, 10 runs: 2 to 3 s each on 4 vCPUs, summing to 23 s.", "Its runs, timed or not, include those on the perfect crystal, and the semilocal search for the defect's structures."]}}